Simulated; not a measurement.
{"formula": "RbBi3O4I2", "space_group": "Amm2", "property": "band gap", "method": {"name": "HSE06, without phonons or spin–orbit coupling, but for the values that name the coupling", "program": "dft", "known_error": "In our tests on 56 compounds of Tl, Pb or Bi, HSE06 without spin–orbit coupling missed the measured gap by 0.5 eV on average, and was usually too wide."}, "notes": ["The change that spin–orbit coupling makes to the gap is from HSE06 made self-consistent with it.", "In our tests on 16 gaps under 4 eV, HSE06 with the coupling was 0.2 eV narrower than measured on average, and it can be 1 eV narrower in an ionic crystal.", "Coordinates of k are in the reciprocal axes of the conventional cell."], "values": {"band_gap_eV": 2.59, "gap_type": "indirect", "valence_top_at": "zone-boundary point k = (0.5, 0.5, 0.5)", "conduction_bottom_at": "zone-boundary point k = (0, 0, 1)", "least_direct_gap_eV": 3.03, "least_direct_gap_at": "zone-boundary point k = (0, 0, 1)", "band_gap_with_spin_orbit_eV": 2.01, "least_direct_gap_with_spin_orbit_eV": 2.24}, "structure": {"cell": {"a": 5.755, "b": 5.734, "c": 14.506}, "sites": [["Rb", "2a", 0, 0, 0], ["Bi", "2a", 0, 0, 0.3013], ["Bi", "2b", 0.5, 0, 0.4475], ["Bi", "2b", 0.5, 0, 0.8006], ["O", "8f", 0.2646, 0.2353, 0.373], ["I", "2a", 0, 0, 0.6584], ["I", "2b", 0.5, 0, 0.1428]], "relaxed_in": "r²SCAN", "starting_structure": "a calculated one, made by putting other elements into a structure from the Materials Project or the Crystallography Open Database and relaxing it with the learned potential PET-OMat"}, "ground_state": {"method": "r²SCAN", "program": "dft", "energy_above_hull_meV_per_atom": 41, "band_gap_eV": 2.15, "band_gap_with_spin_orbit_eV": 1.59, "magnetic_order": "none"}, "run_times": {"this_property": ["HSE06 single point with band energies, 2 runs (10 atoms): 20 s (3×3×3 k-mesh, bands at 4 k-points) and 37 s (36 k-points, bands at 3 k-points) on 16 vCPUs (Intel Xeon).", "HSE06+SOC single point with band energies (10 atoms, 3×3×3 k-mesh, bands at 4 k-points): 77 s on 16 vCPUs (AMD EPYC).", "Together these used 36 vCPU-minutes."]}}